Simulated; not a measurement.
{"formula": "YbP2N4", "space_group": "Cc", "property": "spin–orbit splittings at the band edges", "method": {"name": "r²SCAN with spin–orbit coupling", "program": "dft", "known_error": "In our tests on 11 semiconductors with no atom heavier than tellurium, r²SCAN's split-off energies were typically 5% under the measured ones (in Carrier and Wei, arXiv:cond-mat/0403409), while its gaps are usually too narrow, and its spin splittings have had only one test against measurement (Sakano et al., arXiv:1205.3005)."}, "notes": ["The bands, and so the gap, were made self-consistent with spin–orbit coupling, with no atom moved.", "Coordinates of k are in the reciprocal axes of the conventional cell.", "The remaining notes are on the crystal's structure and ground state.", "r²SCAN binds trivalent Yb too weakly, by about 0.6 eV for each Yb atom beyond its usual error, and divalent YbCl₂ by 0.4, in our tests against measurement.", "r²SCAN puts ytterbium's filled 4f states too high, so the real gap may be much wider than r²SCAN's.", "With spin–orbit coupling a gap in r²SCAN is usually too narrow, so it needn't be nearer the real one than the gap without."], "values": {"r²SCAN_gap_without_the_coupling_eV": 0.92, "r²SCAN_gap_with_the_coupling_eV": 0.49, "valence_top_at": "near k = (0.42, 0.83, −0.21)", "conduction_bottom_at": "near k = (0, 0.08, 0)", "valence_spin_splitting_meV": 3, "conduction_spin_splitting_meV": 11}, "structure": {"cell": {"a": 6.844, "b": 11.388, "c": 5.325, "beta": 128.93}, "sites": [["Yb", "4a", 0, 0.1287, 0], ["P", "4a", 0.0138, 0.4779, 0.121], ["P", "4a", 0.3074, 0.186, 0.7774], ["N", "4a", 0.0237, 0.2346, 0.581], ["N", "4a", 0.1883, 0.4924, 0.0103], ["N", "4a", 0.2694, 0.0609, 0.896], ["N", "4a", 0.4004, 0.1587, 0.5579]], "relaxed_in": "r²SCAN", "starting_structure": "a guess, made by putting other elements into another crystal's structure, and relaxing or resizing it with learned potentials"}, "ground_state": {"method": "r²SCAN", "program": "dft", "energy_above_hull_meV_per_atom": 0, "magnetic_order": "none"}, "notes_on_the_results": {"notes": ["Without the coupling, neither edge is a threefold level that lies clear of the other bands, so no split-off energy is given.", "Spins at the valence edge: the band's two branches lie 2.7 meV apart. The edge is a valley away from the k-points at which time reversal makes them meet, so it has no linear coefficient.", "Spins at the conduction edge: the band's two branches lie 11 meV apart. The edge lies 0.046 Å⁻¹ from Γ, where time reversal makes them meet, and 6.9 meV lower than the band there. The mean of the two branches is lower at the edge too, and without the coupling the edge already lies 0.06 Å⁻¹ from Γ. So it has been moved by something besides the splitting, and no linear coefficient describes it. Close to Γ the band's branches part by 2αk, with α of 0.14 eV Å across [2 0 −1] and next to nothing along it, which doesn't count as the edge's."]}, "run_times": {"this_property": ["r²SCAN+SOC single point with band energies (14 atoms, 90 k-points, with a search for the band edges over many further k-points): 25 s on 16 vCPUs (AMD EPYC)."]}}